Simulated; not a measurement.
{"formula": "Hf5ZnIn4", "space_group": "P4/mmm", "property": "plasma frequency and Fermi velocity", "method": {"name": "r²SCAN", "program": "The DFT code and BoltzTraP2 26.3.1", "known_error": "In our tests on 28 metals, its plasma frequencies missed the measured ones by 13% in the median and were mostly too high, most of all in the magnets Fe and FeSn, at 1.7 and 2.6 times the measured."}, "notes": ["BoltzTraP2 interpolated the bands from 264 irreducible k-points. The sums over the Fermi surface are at 300 K, without spin–orbit coupling. The plasma frequency is Drude's, unscreened. All electrons are taken to have one mean free path λ, which isn't calculated. Correlations that make electrons heavier are left out."], "values": {"plasma_frequency_eV": 4.44, "rms_fermi_velocity_1e5_m_per_s": 5.14, "resistivity_times_mean_free_path_1e-16_ohm_m2": 14.0, "lowest_plasma_frequency_eV": 2.73, "highest_plasma_frequency_eV": 5.08, "resistivity_times_mean_free_path_along_best_axis_1e-16_ohm_m2": 10.9, "resistivity_times_mean_free_path_along_worst_axis_1e-16_ohm_m2": 32.9}, "structure": {"cell": {"a": 3.089, "c": 21.602}, "sites": [["Hf", "1a", 0, 0, 0], ["Hf", "2g", 0, 0, 0.2063], ["Hf", "2g", 0, 0, 0.4138], ["Zn", "1d", 0.5, 0.5, 0.5], ["In", "2h", 0.5, 0.5, 0.1033], ["In", "2h", 0.5, 0.5, 0.3093]], "relaxed_in": "r²SCAN", "starting_structure": "a calculated one from the Alexandria database"}, "ground_state": {"method": "r²SCAN", "program": "dft", "energy_above_hull_meV_per_atom": 19, "magnetic_order": "none"}, "notes_on_the_results": {"notes": ["The plasma frequency is 5.08 eV in the ab plane and 2.73 along c, with a root mean square of 4.44. On their own k-mesh, these sums have 0.59 states per eV and atom at the Fermi level.", "The resistivity times λ is 10.9 × 10⁻¹⁶ Ω m² in the ab plane and 32.9 along c, with a harmonic mean of 14.0."]}, "run_times": {"this_property": ["r²SCAN single point with band energies (10 atoms, 242 k-points, bands at 63 k-points): 29 s on 4 vCPUs (AMD EPYC).", "r²SCAN single point with band energies, 4 runs (10 atoms, 242 k-points): from 11 s (bands at 120 k-points) to 22 s (bands at 320 k-points) on 16 vCPUs (AMD EPYC), summing to 66 s.", "BoltzTraP2, band interpolation and Boltzmann transport, 3 runs (10 atoms, 10 bands): from 6 s (63 irreducible k-points) to 8 s (264 irreducible k-points) on 4 vCPUs (Intel Xeon), summing to 20 s.", "Together these used 21 vCPU-minutes."]}}